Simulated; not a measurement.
{"formula": "Tl3Sr2PaO6", "space_group": "C2/m", "property": "orbital make-up of the electronic states", "method": {"name": "r²SCAN, with Löwdin's projections of the states", "program": "our DFT code", "known_error": "In our tests on 61 crystals, our DFT code and VASP agreed within 0.05 eV on a centre and 1 point on a share nine times in ten, but another choice of orbitals often changes a share by 10 to 60% of itself, and typically moves a centre by 0.1 eV, or by 0.3 for an early metal's d and 0.7 for a metal's p."}, "notes": ["Our DFT code projects the states on free atoms' orbitals, made orthogonal by Löwdin's method, and our own script averages over energy, so counts and shares are approximate.", "A shell's centre is the mean energy of the middle 80% of its filled states, over all its element's atoms, and its marks are the means around their 10% and 90% points. Its count includes its share of the bonds, so a formally empty shell has one too.", "What a shell has below the lowest energy that is counted, as in the 2s bands of N, O and F, is left out, so its count can be short.", "Energies are from the valence-band top, and states are counted down to −12 eV, or −17 for Tl 6s. A shell may have gaps between its marks, so its centre is a mean and needn't be a level. Weight in a distant band can pull a mark far out, and the centre too.", "In reality the 5f states of Pa are much changed by spin–orbit coupling and by correlation, which are left out, so their figures are only a rough guide.", "The shares of the highest filled and the lowest empty state are means over any states that are degenerate with them. Those within 0.3 eV can differ, since a flatter band nearby can outweigh that state.", "The rest of the states lies in shells that aren't named, such as most elements' outer s, or in no orbital, as between the atoms. Most metals' empty p shells aren't projected on, so their neighbours' counts and shares take in part of that weight.", "The empty d shell of Sr is projected on for the shares, and not for the counts.", "The d shells of Sr and Pa are wide enough to take in part of the neighbours' states, so their weight in the filled states can be too high.", "These states are calculated without spin–orbit coupling, which would split Tl 6p.", "The remaining notes are on the crystal's structure and ground state.", "Few compounds of Pa have been made, so a missing competing phase is likelier than usual.", "Where empty 5f levels set the gap, that in r²SCAN can be far narrower than a hybrid functional's, and we haven't tested it against measurement.", "With spin–orbit coupling a gap in r²SCAN is usually too narrow, so it needn't be nearer the real one than the gap without."], "values": {"filled_shells": {"Tl 6s": {"electrons_per_atom": 1.7, "centre_eV": -3.71, "lower_mark_eV": -5.8, "upper_mark_eV": -0.4}, "Tl 6p": {"electrons_per_atom": 0.8, "centre_eV": -2.65, "lower_mark_eV": -5.4, "upper_mark_eV": -1.0}, "Pa 6d": {"electrons_per_atom": 1.7, "centre_eV": -2.88, "lower_mark_eV": -4.9, "upper_mark_eV": -1.4}, "Pa 5f": {"electrons_per_atom": 1.5, "centre_eV": -1.43, "lower_mark_eV": -2.6, "upper_mark_eV": -0.4}, "O 2p": {"electrons_per_atom": 4.9, "centre_eV": -1.69, "lower_mark_eV": -3.1, "upper_mark_eV": -0.5}}, "shares_within_0.3_eV_of_the_valence_band_top_percent": {"O 2p": 67, "Tl 6s": 19, "Pa 5f": 6, "Sr 4d": 2, "Tl 6p": 1, "Pa 6d": 1, "the rest": 5}, "shares_within_0.3_eV_of_the_conduction_band_bottom_percent": {"Tl 6p": 58, "O 2p": 22, "Pa 5f": 5, "Sr 4d": 5, "Tl 6s": 1, "Pa 6d": 1, "the rest": 8}, "shares_of_the_highest_filled_state_percent": {"O 2p": 62, "Tl 6s": 28, "Sr 4d": 4, "Pa 5f": 2, "the rest": 4}, "shares_of_the_lowest_empty_state_percent": {"Tl 6p": 59, "O 2p": 23, "Sr 4d": 8, "Pa 6d": 2, "the rest": 8}}, "structure": {"cell": {"a": 6.384, "b": 11.02, "c": 6.692, "beta": 107.97}, "sites": [["Tl", "2a", 0, 0, 0], ["Tl", "4g", 0, 0.3371, 0], ["Sr", "4h", 0, 0.1671, 0.5], ["Pa", "2d", 0, 0.5, 0.5], ["O", "4i", 0.2724, 0, 0.6986], ["O", "8j", 0.206, 0.3554, 0.676]], "relaxed_in": "r²SCAN", "starting_structure": "a calculated one from the Alexandria database"}, "ground_state": {"method": "r²SCAN", "program": "our DFT code", "energy_above_hull_meV_per_atom": 58, "magnetic_order": "none"}, "run_times": {"this_property": ["Our DFT code, r²SCAN single point with density of states, 2 runs (12 atoms, 100 k-points, 1,089-point k-mesh for the density of states): 16 to 35 s each on 16 vCPUs.", "Of these, the runs added for the analysis of the shells (methods run: r²SCAN) used 9.3 vCPU-minutes.", "Of these, the runs added for the analysis of the band edges (methods run: r²SCAN) used 4.3 vCPU-minutes.", "A calculation may also rest on runs that weren't added for it."]}}